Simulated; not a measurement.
{"material": "amorphous Al₇₀Ta₃₀ oxide", "family": "amorphous high-κ oxides", "design": {"base": "Al", "second": "Ta", "second_percent": 30, "third": null, "third_percent": 0, "fourth": null, "fourth_percent": 0, "nitrogen": 0}, "nominal_atomic_percent": {"Al": 25.0, "O": 64.29, "Ta": 10.71}, "method": "One cell of this glass, which learned potentials quenched from the melt and DFT then relaxed. One cell's values scatter about the glass's. Springs kept the hot anions from pairing. So fast a quench leaves more disorder than a real glass has, and the composition may really crystallise or unmix. VASP then calculated the cells in r²SCAN+rVV10 at one k-point, without spin. A cell counts as relaxed if no force is over 0.15 eV/Å. A learned potential proposes how the ions follow a strain or a field, and directions in which it slides are pinned. That can leave one cell's modulus a fifth too high. The moduli are Voigt's averages, an upper bound. Neighbours are counted within 1.32 times the cation's usual distance to its three nearest anions, and their means are over the cations. The mean bond length averages each kind of bond's median. The formation energy is from the elements' crystals and molecules, whose runs had their own cutoff and k-meshes, with no correction. The electrons' responses are plain r²SCAN's. The spectrum is of independent electrons on a finer mesh, with the empty bands raised by HSE06's shift. Tauc's line is fitted where α is 30,000 to 200,000 per cm, and no gap is given where it ends well below the cells' lowest transitions. The index is at 633 nm, from ε∞ in a finite field, with that spectrum's dispersion.", "check_against_measurements": {"summary": "Against measurements on dense films and bulk glasses of oxides and oxynitrides, this method's mean error, and its root-mean-square error in a change, were: density 1% low and 5% (45 cases); Young's modulus 18% low and 21% (29 cases); index 1% high and 3% (34 cases); dielectric constant κ 3% low and 37% (76 cases); Tauc gap 13% low and 23% (31 cases, and 1 with no value). Over amorphous materials of all sorts, they were 1% high and 2% for 50 bond lengths, and 1% high and 13% for 53 coordination numbers. No formation energy or thermal conductivity was compared.", "properties": {"density": {"bar": "met", "least_change_taken_as_resolved": "12%"}, "Young's modulus": {"bar": "missed, with an error in a change of 21% (23% among films), against a bar of 11% and 64% for predicting no change", "least_change_taken_as_resolved": "26%"}, "refractive index": {"bar": "missed, with an error in a change of 4.1% among films, against a bar of 3.5% and 19% for predicting no change", "least_change_taken_as_resolved": "7%"}, "dielectric constant κ": {"bar": "missed, with an error in a change of 37% (45% among films), against a bar of 15% and 90% for predicting no change", "least_change_taken_as_resolved": "57%"}, "Tauc gap": {"bar": "missed, with an error in a change of 23%, against a bar of 9% and 39% for predicting no change", "least_change_taken_as_resolved": "26%"}, "mean bond length": {"bar": "missed, with an error in a change of 2.7% among films, against a bar of 2% and 22% for predicting no change", "least_change_taken_as_resolved": "4%"}, "mean coordination number": {"bar": "missed, with an error in a change of 13% (15% among films), against a bar of 10% and 69% for predicting no change", "least_change_taken_as_resolved": "17%"}}}, "atoms_in_the_cell": {"Al": 25, "O": 65, "Ta": 11}, "density_g_per_cm3": 5.107, "youngs_modulus_gpa": 115.21, "mean_coordination": 4.917, "mean_bond_length_angstrom": 1.868, "formation_energy_ev_per_atom": -3.129, "bulk_modulus_gpa": 84.312, "shear_modulus_gpa": 45.278, "failures": [], "structure_from_the_learned_potential": {"cubic_cell_side_angstrom": 10.663, "positions_angstrom": {"Al": [[8.92, 0.534, 9.831], [9.227, 6.374, 4.003], [2.917, 6.773, 7.92], [4.544, 8.399, 4.5], [6.301, 9.897, 10.375], [1.149, 9.363, 10.552], [0.066, 7.618, 1.993], [6.675, 0.341, 4.29], [3.782, 0.508, 10.155], [4.959, 4.355, 8.02], [2.128, 6.481, 0.253], [10.439, 4.396, 2.589], [0.222, 6.648, 9.276], [2.468, 3.129, 3.558], [5.937, 3.346, 3.436], [3.856, 8.761, 1.559], [7.933, 7.752, 9.124], [1.258, 1.291, 9.417], [10.502, 0.928, 6.446], [0.028, 1.79, 1.729], [9.077, 2.987, 4.295], [8.847, 6.381, 6.732], [4.268, 0.987, 2.495], [6.276, 5.815, 5.406], [10.121, 9.248, 8.294]], "O": [[0.383, 6.627, 0.45], [2.062, 3.219, 5.262], [5.201, 0.202, 9.059], [10.363, 4.936, 8.95], [6.885, 1.092, 5.922], [0.819, 8.394, 9.101], [2.935, 1.469, 8.831], [2.802, 5.93, 3.9], [8.184, 5.79, 2.626], [2.048, 6.598, 6.448], [10.495, 9.087, 1.023], [8.625, 4.547, 7.029], [8.229, 0.092, 3.549], [9.379, 0.72, 0.912], [4.091, 3.655, 2.995], [3.446, 3.714, 7.457], [10.311, 6.905, 5.432], [0.496, 0.377, 2.771], [2.122, 0.162, 0.052], [4.562, 1.638, 0.795], [3.087, 5.43, 1.172], [5.698, 1.549, 3.376], [6.225, 8.358, 9.425], [2.477, 8.171, 0.655], [5.987, 9.537, 6.945], [3.417, 10.05, 2.638], [9.558, 7.327, 8.162], [6.346, 2.345, 7.963], [0.811, 1.927, 7.648], [0.426, 2.44, 10.589], [6.584, 3.428, 1.706], [9.336, 2.134, 5.831], [8.15, 6.69, 10.507], [1.073, 8.529, 3.343], [9.569, 4.435, 0.962], [4.569, 6.069, 8.107], [8.995, 2.081, 8.816], [5.22, 7.23, 5.706], [3.98, 1.094, 6.307], [7.895, 6.422, 5.216], [5.732, 5.125, 3.893], [5.734, 5.854, 1.268], [7.344, 3.243, 4.669], [9.203, 8.07, 2.916], [2.812, 8.69, 4.931], [4.454, 7.628, 2.811], [2.0, 6.124, 9.22], [7.668, 3.881, 10.151], [7.235, 6.917, 7.644], [9.761, 4.568, 4.258], [4.708, 9.794, 0.476], [7.37, 9.43, 1.107], [3.674, 8.373, 8.017], [8.511, 9.495, 9.214], [2.86, 1.424, 3.47], [6.076, 4.428, 6.584], [1.176, 3.293, 2.393], [5.572, 9.721, 4.28], [7.111, 0.967, 10.363], [0.002, 0.03, 9.368], [5.095, 3.758, 9.687], [9.495, 2.622, 2.7], [9.937, 10.032, 6.797], [1.329, 0.56, 5.474], [0.318, 6.157, 3.0]], "Ta": [[9.637, 3.579, 9.884], [5.448, 7.864, 7.695], [1.507, 7.061, 4.734], [2.531, 2.29, 6.802], [5.531, 0.664, 7.232], [8.868, 9.811, 2.073], [7.632, 3.046, 6.654], [6.148, 2.629, 0.022], [4.268, 5.641, 2.578], [1.839, 10.348, 3.862], [7.553, 5.369, 0.996]]}}, "structure_relaxed_by_dft": {"cubic_cell_side_angstrom": 10.64, "positions_angstrom": {"Al": [[8.916, 0.51, 9.817], [9.199, 6.358, 3.99], [2.887, 6.853, 7.925], [4.53, 8.39, 4.494], [6.305, 9.879, 10.386], [1.146, 9.336, 10.511], [0.073, 7.591, 1.98], [6.661, 0.353, 4.289], [3.78, 0.494, 10.137], [4.889, 4.403, 8.006], [2.12, 6.43, 0.266], [10.393, 4.375, 2.574], [0.231, 6.612, 9.247], [2.461, 3.135, 3.532], [5.937, 3.334, 3.399], [3.836, 8.731, 1.56], [7.921, 7.726, 9.106], [1.266, 1.281, 9.395], [10.465, 0.935, 6.434], [0.027, 1.78, 1.734], [9.044, 2.98, 4.29], [8.834, 6.359, 6.712], [4.265, 0.988, 2.471], [6.247, 5.796, 5.397], [10.111, 9.208, 8.262]], "O": [[0.374, 6.603, 0.442], [2.048, 3.232, 5.227], [5.207, 0.204, 9.068], [10.38, 4.909, 8.908], [6.831, 1.125, 5.916], [0.847, 8.355, 9.052], [2.94, 1.432, 8.787], [2.801, 5.907, 3.921], [8.176, 5.766, 2.61], [2.038, 6.655, 6.449], [10.473, 9.055, 1.01], [8.602, 4.538, 7.048], [8.23, 0.104, 3.587], [9.37, 0.713, 0.914], [4.089, 3.638, 2.987], [3.413, 3.711, 7.437], [10.274, 6.881, 5.431], [0.464, 0.35, 2.78], [2.126, 0.153, 0.06], [4.554, 1.64, 0.779], [3.05, 5.372, 1.203], [5.698, 1.543, 3.349], [6.227, 8.355, 9.413], [2.472, 8.13, 0.648], [6.005, 9.544, 6.919], [3.404, 10.033, 2.623], [9.537, 7.3, 8.146], [6.37, 2.31, 8.018], [0.792, 1.922, 7.645], [0.435, 2.416, 10.568], [6.562, 3.427, 1.656], [9.295, 2.134, 5.825], [8.122, 6.654, 10.473], [1.113, 8.491, 3.312], [9.542, 4.401, 0.942], [4.53, 6.113, 8.09], [8.994, 2.039, 8.785], [5.205, 7.225, 5.69], [3.969, 1.113, 6.259], [7.867, 6.389, 5.206], [5.723, 5.107, 3.877], [5.707, 5.879, 1.254], [7.318, 3.249, 4.659], [9.203, 8.047, 2.937], [2.806, 8.716, 4.928], [4.425, 7.615, 2.824], [2.016, 6.102, 9.206], [7.655, 3.862, 10.095], [7.213, 6.906, 7.624], [9.739, 4.553, 4.254], [4.705, 9.765, 0.494], [7.377, 9.411, 1.132], [3.678, 8.433, 8.014], [8.52, 9.455, 9.193], [2.853, 1.424, 3.455], [6.037, 4.416, 6.593], [1.159, 3.269, 2.379], [5.559, 9.71, 4.268], [7.126, 0.939, 10.347], [0.028, 10.639, 9.355], [5.068, 3.786, 9.65], [9.457, 2.611, 2.694], [9.914, 10.007, 6.773], [1.328, 0.603, 5.471], [0.314, 6.132, 2.99]], "Ta": [[9.629, 3.556, 9.838], [5.449, 7.88, 7.679], [1.493, 7.048, 4.716], [2.501, 2.284, 6.767], [5.494, 0.676, 7.237], [8.88, 9.797, 2.105], [7.598, 3.039, 6.666], [6.134, 2.609, 10.588], [4.266, 5.631, 2.576], [1.856, 10.336, 3.859], [7.518, 5.336, 0.989]]}}, "run_times": ["melt and quench on the learned potential PET-MAD-S 1.6, 4 runs (100 to 101 atoms): 6,204 to 6,573 s each on 4 vCPUs (AMD EPYC).", "r²SCAN+rVV10 relaxation in VASP, 6 runs (100 to 101 atoms): 258 to 634 s each on 16 vCPUs (AMD EPYC, Intel Xeon).", "r²SCAN response to a field in VASP, 4 runs (100 to 101 atoms): 658 to 1,404 s each on 16 vCPUs (AMD EPYC, Intel Xeon).", "r²SCAN+rVV10 force constants in VASP, 4 runs (100 to 101 atoms): 365 to 832 s each on 16 vCPUs (AMD EPYC, Intel Xeon).", "r²SCAN+rVV10 elastic constants in VASP, 6 runs (100 to 101 atoms): 589 to 1,358 s each on 16 vCPUs (AMD EPYC).", "HSE06 levels in VASP, 4 runs (100 to 101 atoms): 77 to 255 s each on 16 vCPUs (AMD EPYC, Intel Xeon).", "r²SCAN optical spectrum in VASP, 4 runs (100 to 101 atoms): 444 to 946 s each on 16 vCPUs (AMD EPYC, Intel Xeon).", "melt and quench on the learned potential PET-MAD-S 1.6 (with VASP's single points, to correct its pressure), 2 runs (101 atoms): 3,114 to 3,318 s each on 4 vCPUs (Intel Xeon)."]}